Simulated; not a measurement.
{"formula": "LaNi2As2", "space_group": "I4/mmm", "property": "relaxed structure and formation energy", "method": {"name": "r²SCAN", "program": "dft", "known_error": "On compounds other than oxides and halides in our tests, it missed measured formation enthalpies by 0.06 eV per atom and volumes by 1.6% on average. Its competing phases and elements may have used any of our builds. Put on one zero, their energies agreed within 0.13 meV per atom in nine of ten, but about one magnetic run in fifty ended in another state."}, "notes": ["A learned potential took the relaxation's first steps, and DFT finished it. No distortion of lower symmetry was looked for, except any that an order of spins or orbitals brings, so the crystal may be unstable against one.", "The hull is built from a list of measured and predicted phases of these elements, in the same method. Most of those were relaxed by a learned potential and then loosely by DFT, which in a few left the potential's cell as it was.", "In our tests the cohesive energies of 22 transition metals missed by 0.4 eV per atom on average, and a compound carries its elements' errors in proportion.", "The states at the Fermi level are averaged over about 0.1 eV.", "The formation energy is relative to double hcp La, ferromagnetic fcc Ni and black As (not its usual form).", "A real form can lie above another if it is made at high pressure or temperature. DFT can also misrank two forms, as r²SCAN puts rutile above anatase, and hcp Co above bcc."], "values": {"formation_energy_eV_per_atom": -0.895, "energy_above_hull_meV_per_atom": 41, "cohesive_energy_eV_per_atom": 4.69, "band_gap_eV": 0.0, "states_at_fermi_level_per_eV_per_atom": 0.48, "unenhanced_sommerfeld_coefficient_mJ_per_K2_per_mol_of_atoms": 1.14, "density_g_per_cm3": 7.8, "volume_Å3_per_atom": 17.3, "magnetic_order": "none", "dimensions_of_bonding": 3, "is_polar": false, "nearest_neighbours_Å": {"Ni–As": 2.36, "La–As": 3.23}, "neighbours": {"La": "8 As at 3.23 Å and 8 Ni at 3.28 Å [distorted LaAs₈ cube; 2 more As at 3.70 Å]", "Ni": "4 As at 2.36 Å, 4 Ni at 2.91 Å and 4 La at 3.28 Å [NiAs₄ tetrahedron, angles 104 to 122°]", "As": "4 Ni at 2.36 Å, 1 As at 2.80 Å and 4 La at 3.23 Å"}, "lowest_mixture_of_other_formulas": [{"formula": "LaNi5As3", "space_group": "Cmcm", "share_of_atoms": 0.5, "formation_energy_eV_per_atom": -0.63, "structure_is_by_analogy": true}, {"formula": "LaAs", "space_group": "Fm-3m", "share_of_atoms": 0.289, "formation_energy_eV_per_atom": -1.838, "structure_is_from": "the Materials Project"}, {"formula": "Ni11As8", "space_group": "P4_12_12", "share_of_atoms": 0.211, "formation_energy_eV_per_atom": -0.309, "structure_is_from": "the Materials Project"}], "energy_above_that_mixture_meV_per_atom": 16}, "structure": {"cell": {"a": 4.12, "c": 10.19}, "sites": [["La", "2a", 0, 0, 0], ["Ni", "4d", 0, 0.5, 0.25], ["As", "4e", 0, 0, 0.3627]], "relaxed_in": "r²SCAN", "before_relaxation": {"source": "a calculated one from the Materials Project", "space_group": "I4/mmm", "cell": {"a": 4.111, "c": 10.036}, "sites": [["La", "2a", 0, 0, 0], ["Ni", "4d", 0, 0.5, 0.25], ["As", "4e", 0, 0, 0.3618]]}}, "measured": ["The measured Debye temperature is 256 K, from the low-temperature heat capacity, on a polycrystal (Luo et al., arXiv:1208.3843, 2012)."], "notes_on_the_results": {"notes": ["Through its 8 As, La shares faces with 4 La, edges with 4 La and 8 Ni, and corners with 16 Ni. Through its 4 As, Ni shares edges with 4 La and 4 Ni, and corners with 8 La and 4 Ni (Ni–As–Ni 122°).", "The crystal lies 41 meV per atom above another structure of this formula, one from our own calculations in space group Pnma. That structure has a formation energy of −0.936 eV per atom and 17.9 Å³ per atom, and is listed with 20 atoms in its primitive cell. On its own mesh of k-points, that structure's gap is zero in r²SCAN.", "The LaNi₅As₃ in the mixture lies 20 meV per atom below a measured form, which is in space group Pnma (COD 7222508).", "The relaxed crystal is itself among the listed phases, one from the Materials Project, and the Materials Project or the COD lists a sample in its space group.", "No lower state came from starting with parallel or opposed spins."]}, "run_times": {"relaxation_and_ground_state": ["r²SCAN single point, 12 runs: from 5 s (5 atoms, 392 k-points, light settings) to 17 s (10 atoms, 200 k-points, spin-polarised, light settings) on 4 vCPUs (AMD EPYC), summing to 1.9 min.", "r²SCAN relaxation, 2 runs (5 atoms): 16 s (972 k-points, 5 steps) and 20 s (512 k-points, 7 steps) on 4 vCPUs (AMD EPYC).", "r²SCAN single point with band energies (5 atoms, 512 k-points, bands at 210 k-points): 9 s on 4 vCPUs (AMD EPYC).", "Together these used 11 vCPU-minutes."]}}